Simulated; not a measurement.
{"formula": "Na4Fe2O5", "space_group": "P2_1/c", "property": "surface energy and band edges", "of": {"face": "(1 0 -2)", "termination": "O, with Na at 0.69 Å beneath it as cut"}, "method": {"name": "r²SCAN+U (U = 2.5 eV on Fe) on a slab, with HSE06 for the band edges that are marked so", "program": "dft", "known_error": "Magnets with a gap are untested, and on ten faces of other crystals ionisation energies were on average 0.8 eV too low in r²SCAN and 0.4 eV off in HSE06, and up to 1.7 and 1.1 too low. No slab in those tests had a U."}, "notes": ["The slab was started in the crystal's magnetic order, and no other was tried at the face.", "The band edges are the crystal's own, and leave out the face's states in the gap.", "The moments are sizes, for each element's outermost atoms, however deep those lie. Each is within a sphere whose radius is about 0.4 of its atom's shortest bond, so a change in that bond at the face changes the value by that alone.", "The cut parts a slightly buckled plane of atoms, and a face that ends in the whole plane can have very different values.", "The cut breaks 17.0 Na–O (2.25 to 2.80 Å) and 4.2 Fe–O (1.88 Å) bonds per nm², for the two new faces together.", "With a U, the d or f electrons at a face may have several states, and no other was sought.", "The slab is bare and stoichiometric. A learned potential (PET-OMat) chose its cut and starting positions, from which r²SCAN+U relaxed it, with its middle held. A reconstruction may have been missed.", "The remaining notes are on the crystal's structure and ground state.", "In our tests on oxides, the gap in r²SCAN with a U missed measured ones by 0.5 eV on average, and was about as often too wide as too narrow.", "r²SCAN+U can choose the wrong magnetic order, or give one to a crystal that really has none."], "values": {"surface_energy_J_per_m2": 1.1, "ionisation_energy_eV": 4.94, "electron_affinity_eV": 2.17, "ionisation_energy_hse06_eV": 5.57, "electron_affinity_hse06_eV": 1.86, "gap_at_face_eV": 1.91, "filled_surface_states_above_valence_top_eV": 0.33, "empty_surface_states_below_conduction_bottom_eV": 0.52, "tensile_surface_stress_averaged_over_directions_N_per_m": -0.2, "outer_atoms_move_out_from_slab_middle_A": {"O": -0.13}, "moment_within_spheres_of_topmost_atoms_μB": {"Fe": 3.43}, "their_moment_within_spheres_in_the_crystal_μB": {"Fe": 3.64}}, "structure": {"cell": {"a": 9.084, "b": 5.669, "c": 12.959, "beta": 118.18}, "sites": [["Na", "4e", 0.1064, 0.1142, 0.1239], ["Na", "4e", 0.2006, 0.5924, 0.0382], ["Na", "4e", 0.3038, 0.0732, 0.9647], ["Na", "4e", 0.3717, 0.6196, 0.8669], ["Fe", "4e", 0.0416, 0.6144, 0.1987], ["Fe", "4e", 0.4557, 0.1589, 0.797], ["O", "4e", 0.0513, 0.2398, 0.9447], ["O", "4e", 0.0807, 0.6697, 0.8213], ["O", "4e", 0.2573, 0.5123, 0.241], ["O", "4e", 0.3903, 0.0645, 0.2025], ["O", "4e", 0.4676, 0.7396, 0.0519]], "relaxed_in": "r²SCAN+U (U = 2.5 eV on Fe)", "starting_structure": "a measured one from the Crystallography Open Database", "slab": {"atoms": 132, "thickness_A": 18.7, "surface_cell": {"a": 5.67, "b": 16.6, "gamma": 90.0}}}, "ground_state": {"method": "r²SCAN+U", "program": "dft", "energy_above_hull_meV_per_atom": 9, "magnetic_order": "antiferromagnetic"}, "notes_on_the_results": {"notes": ["Another cut of this face gives 1.04 J/m²."]}, "run_times": {"this_property": ["The learned potential PET-OMat, first guess at the structure, which DFT may not use (44 atoms): 15 s on 4 vCPUs (AMD EPYC).", "The learned potential PET-OMat, screening and relaxations of candidate slabs, 4 runs: from 3.3 min (at most 96 atoms, 1 face) to 16 min (at most 200 atoms, 8 faces) on 16 vCPUs, summing to 28 min.", "r²SCAN+U relaxation in a fixed cell, 10 runs (spin-polarised, cell with vacuum): from 67 s (88 atoms, 6 k-points, 5 steps) to 7.1 min (132 atoms, 8 k-points, 7 steps) on 16 vCPUs, summing to 36 min.", "r²SCAN+U single point, 23 runs (spin-polarised): from 25 s (44 atoms, 6 k-points, cell with vacuum) to 15 min (132 atoms, 8 k-points, cell with vacuum) on 16 vCPUs, summing to 93 min.", "r²SCAN+U single point, 2 runs (132 atoms, 50 k-points, spin-polarised, cell with vacuum): 37 to 41 min each on 32 vCPUs (Intel Xeon).", "r²SCAN+U single point with band energies, 6 runs (spin-polarised): from 38 s (44 atoms, 12 k-points, bands at 1 k-point) to 20 min (132 atoms, 8 k-points, bands at 18 k-points, cell with vacuum) on 16 vCPUs (Intel Xeon), summing to 72 min.", "HSE06 single point, 6 runs (spin-polarised): from 1.7 min (44 atoms, 12 k-points) to 27 min (88 atoms, 6 k-points, cell with vacuum) on 16 vCPUs, summing to 68 min.", "Together these used 121 vCPU-hours.", "These runs were for 6 cuts of its faces together."]}}